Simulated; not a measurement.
{"formula": "ScHf2Fe", "space_group": "Cmcm", "property": "electric field gradients and quadrupole couplings", "method": {"name": "r²SCAN", "program": "dft", "known_error": "In our tests on 74 crystals, none a known magnet or with a U, 83 quadrupole couplings lay typically 10% from the measured ones, but small ones can be far off, and in four salts with nearly degenerate d orbitals Fe's Mössbauer splittings were mostly 1.6 to 3 times too large."}, "notes": ["The gradients are for atoms at rest. Vzz is the tensor's principal value of largest size. A coupling is the size of eQVzz/h, for the isotope's tabulated quadrupole moment Q (Stone, IAEA, INDC(NDS)-0833, 2021).", "Spin–orbit coupling is left out, which can move the gradients at and beside Hf. In our tests it moved some heavy elements' by next to nothing, and Bi's in Bi₂Se₃ by over half.", "The gradients are those of the magnetic state, whose order, uneven filling of the orbitals or slight distortion can give a site a gradient or an asymmetry that the structure's symmetry forbids. Where it makes a site's atoms differ, the largest is given. An NQR line leaves out the hyperfine field of that order, which would split it.", "The remaining notes are on the crystal's structure and ground state.", "r²SCAN puts the magnetic metals Cr, Fe and Co too low in energy beside many of their compounds, so one that has been made can seem unstable, most of all where that element is among its competing phases.", "r²SCAN can give a metal moments that are too large, or that the real one lacks, and can choose the wrong order."], "caution": "Some of these results are doubtful; see the notes after them.", "structure": {"cell": {"a": 3.387, "b": 11.139, "c": 8.391}, "sites": [["Sc", "4c", 0, 0.0615, 0.25], ["Hf", "8f", 0, 0.3595, 0.0595], ["Fe", "4c", 0, 0.7546, 0.25]], "relaxed_in": "r²SCAN", "starting_structure": "a calculated one from the Alexandria database"}, "values": {"sites": {"Sc": {"Vzz_1e21_V_per_m2": 2.92, "asymmetry": 0.81, "Vzz_axis": "along c", "isotope": "45Sc", "quadrupole_coupling_size_MHz": 15.5, "highest_NQR_line_MHz": 3.09}, "Hf": {"Vzz_1e21_V_per_m2": -3.42, "asymmetry": 0.42, "isotope": "177Hf", "quadrupole_coupling_size_MHz": 279, "highest_NQR_line_MHz": 58.6}, "Fe": {"Vzz_1e21_V_per_m2": 4.16, "asymmetry": 0.17}}}, "ground_state": {"method": "r²SCAN", "program": "dft", "energy_above_hull_meV_per_atom": 111, "magnetic_order": "antiferromagnetic"}, "notes_on_the_results": {"notes": ["At Hf and Fe, a coarser mesh of k-points may change the gradient by up to a quarter, or by 0.04 × 10²¹ V/m² where it is small.", "Where the asymmetry is near 1, Vzz's sign and axis say little."]}, "run_times": {"this_property": ["r²SCAN single point with electric field gradients, 2 runs (16 atoms, spin-polarised): 2.0 min (320 k-points) and 4.1 min (624 k-points) on 16 vCPUs (AMD EPYC)."]}}